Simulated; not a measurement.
{"formula": "Sr3Au2In7", "space_group": "R-3m", "property": "orbital make-up of the electronic states", "method": {"name": "r²SCAN, with Löwdin's projections of the states", "program": "our DFT code", "known_error": "In our tests on 61 crystals, our DFT code and VASP agreed within 0.05 eV on a centre and 1 point on a share nine times in ten, but another choice of orbitals often changes a share by 10 to 60% of itself, and typically moves a centre by 0.1 eV, or by 0.3 for an early metal's d and 0.7 for a metal's p."}, "notes": ["Our DFT code projects the states on free atoms' orbitals, made orthogonal by Löwdin's method, and our own script averages over energy, so counts and shares are approximate.", "A shell's centre is the mean energy of the middle 80% of its filled states, over all its element's atoms, and its marks are the means around their 10% and 90% points. Its count includes its share of the bonds, so a formally empty shell has one too.", "Energies are from the Fermi level, and states are counted down to −12 eV, or −17 for In 5s and In 5p. A shell may have gaps between its marks, so its centre is a mean and needn't be a level. Weight in a distant band can pull a mark far out, and the centre too.", "Densities of states are of both spins, and are converged to about 5%, except beside narrow peaks and in dips. Those at the Fermi level are averaged over about 0.1 eV, so beside a steep edge they take in its tail.", "The rest of the states lies in shells that aren't named, such as most elements' outer s, or in no orbital, as between the atoms. Most metals' empty p shells aren't projected on, so their neighbours' counts and shares take in part of that weight.", "The empty d shell of Sr is projected on for the shares, and not for the counts.", "The d shell of Sr is wide enough to take in part of the neighbours' states, so its weight at the Fermi level can be too high.", "These states are calculated without spin–orbit coupling, which would split Au 5d and In 5p."], "values": {"filled_shells": {"Au 5d": {"electrons_per_atom": 9.7, "centre_eV": -4.79, "lower_mark_eV": -5.8, "upper_mark_eV": -3.7}, "In 5s": {"electrons_per_atom": 1.2, "centre_eV": -5.47, "lower_mark_eV": -8.5, "upper_mark_eV": -1.6}, "In 5p": {"electrons_per_atom": 2.4, "centre_eV": -2.81, "lower_mark_eV": -7.0, "upper_mark_eV": -0.5}}, "states_at_the_fermi_level_per_eV_per_atom": 0.41, "mean_states_per_eV_per_atom_in_ranges_from_the_fermi_level": {"−1.5 to 0 eV": 0.46, "−0.3 to 0 eV": 0.43, "0 to 0.3 eV": 0.37, "0 to 1.5 eV": 0.36}, "shares_at_the_fermi_level_percent": {"In 5p": 53, "Sr 4d": 28, "In 5s": 10, "Au 5d": 3, "the rest": 7}, "states_at_the_fermi_level_per_eV_per_atom_of_its_element": {"Sr 4d": 0.45, "Au 5d": 0.071, "In 5s": 0.067, "In 5p": 0.37}}, "structure": {"cell": {"a": 6.223, "c": 28.682}, "sites": [["Sr", "3a", 0, 0, 0], ["Sr", "6c", 0, 0, 0.1424], ["Au", "6c", 0, 0, 0.3365], ["In", "3b", 0, 0, 0.5], ["In", "18h", 0.1624, 0.8376, 0.2551]], "relaxed_in": "r²SCAN", "starting_structure": "a calculated one from the Alexandria database"}, "ground_state": {"method": "r²SCAN", "program": "our DFT code", "energy_above_hull_meV_per_atom": 92, "magnetic_order": "none"}, "notes_on_the_results": {"notes": ["Within 1.5 eV of the Fermi level the density of states, per eV and atom and averaged over about 0.1 eV, is highest (0.59) at the lower end of that range. Within 1.5 eV of the Fermi level it is lowest (0.32) at +0.40 eV."]}, "run_times": {"this_property": ["Our DFT code, r²SCAN single point with density of states, 2 runs (12 atoms, 7×7×7 k-mesh, 13×13×13 k-mesh for the density of states): 39 to 41 s each on 16 vCPUs (AMD EPYC).", "Of these, the runs added for the analysis of the shells (methods run: r²SCAN) used 11 vCPU-minutes.", "Of these, the runs added for the analysis of the Fermi level (methods run: r²SCAN) used 10 vCPU-minutes.", "A calculation may also rest on runs that weren't added for it."]}}